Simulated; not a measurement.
{"formula": "LuPS4", "space_group": "P-1", "property": "electric field gradients and quadrupole couplings", "method": {"name": "r²SCAN+rVV10", "program": "dft", "known_error": "In our tests on 74 crystals, 83 quadrupole couplings of various elements lay typically 10% from the measured ones, and within 25% four times in five, though small ones can be far off."}, "notes": ["The gradients are for atoms at rest. Vzz is the tensor's principal value of largest size. A coupling is the size of eQVzz/h, for the isotope's tabulated quadrupole moment Q (Stone, IAEA, INDC(NDS)-0833, 2021). A site's number counts its element's sites in the structure's order.", "Spin–orbit coupling is left out, which can move the gradients at and beside Lu. In our tests it moved some heavy elements' by next to nothing, and Bi's in Bi₂Se₃ by over half.", "The remaining notes are on the crystal's structure and ground state.", "The gap in r²SCAN+rVV10 is typically 20 to 30% too narrow, by our tests."], "caution": "Some of these results are doubtful; see the notes after them.", "values": {"sites": {"Lu": {"Vzz_1e21_V_per_m2": -7.69, "asymmetry": 1.0, "isotope": "175Lu", "quadrupole_coupling_size_MHz": 649, "highest_NQR_line_MHz": 124}, "P": {"Vzz_1e21_V_per_m2": -1.93, "asymmetry": 0.21}, "S1": {"Vzz_1e21_V_per_m2": 16.6, "asymmetry": 0.1, "Vzz_axis": "towards a neighbouring P", "isotope": "33S", "quadrupole_coupling_size_MHz": 27.9, "highest_NQR_line_MHz": 14.0}, "S2": {"Vzz_1e21_V_per_m2": 17.3, "asymmetry": 0.1, "Vzz_axis": "towards a neighbouring P", "isotope": "33S", "quadrupole_coupling_size_MHz": 29.0, "highest_NQR_line_MHz": 14.5}, "S3": {"Vzz_1e21_V_per_m2": 16.8, "asymmetry": 0.12, "Vzz_axis": "towards a neighbouring P", "isotope": "33S", "quadrupole_coupling_size_MHz": 28.3, "highest_NQR_line_MHz": 14.2}, "S4": {"Vzz_1e21_V_per_m2": 17.9, "asymmetry": 0.14, "Vzz_axis": "towards a neighbouring P", "isotope": "33S", "quadrupole_coupling_size_MHz": 30.1, "highest_NQR_line_MHz": 15.1}}}, "structure": {"cell": {"a": 6.314, "b": 6.496, "c": 6.778, "alpha": 86.25, "beta": 87.92, "gamma": 82.99}, "sites": [["Lu", "2i", 0.2069, 0.2049, 0.0643], ["P", "2i", 0.306, 0.7613, 0.8012], ["S", "2i", 0.0902, 0.0207, 0.7409], ["S", "2i", 0.1173, 0.5286, 0.7718], ["S", "2i", 0.3893, 0.7748, 0.0915], ["S", "2i", 0.4323, 0.2596, 0.3752]], "relaxed_in": "r²SCAN+rVV10", "starting_structure": "a calculated one from the Alexandria database"}, "ground_state": {"method": "r²SCAN+rVV10", "program": "dft", "energy_above_hull_meV_per_atom": 0, "magnetic_order": "none"}, "notes_on_the_results": {"notes": ["By Löwdin's projections, S2's p orbital along the axis of Vzz holds 1.19 electrons, and the two across it 1.69 each on average; S3's p orbital along the axis of Vzz holds 1.20 electrons, and the two across it 1.68 each on average; S4's p orbital along the axis of Vzz holds 1.16 electrons, and the two across it 1.68 each on average. These counts move charge from anions to cations, so they compare only between sites with like neighbours, and to about 0.03 electron. In our tests such counts followed large changes of a gradient, but not always those of about 10%.", "Where the asymmetry is near 1, Vzz's sign and axis say little."]}, "run_times": {"this_property": ["r²SCAN+rVV10 single point with electric field gradients (12 atoms, 144 k-points): 21 s on 16 vCPUs (Intel Xeon).", "r²SCAN+rVV10 single point (12 atoms, 144 k-points): 17 s on 16 vCPUs (Intel Xeon).", "Together these used 10 vCPU-minutes."]}}